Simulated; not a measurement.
{"formula": "MgNbRuIn", "space_group": "F-43m", "property": "dielectric response", "method": {"name": "r²SCAN perturbation theory, at 0 K", "program": "dft", "known_error": "In our tests against measurements, in r²SCAN, electronic permittivities over 5, in transition metals' compounds, were typically 16% too high (12 crystals), and static ones over 40 were from 6 to 130% too high, the largest worst (8, mostly measured at room temperature)."}, "notes": ["In our tests on crystals that have gaps under 1.5 eV and no Pb or Bi, the electronic permittivity was up to 40% off.", "The indices and the reflectance, at normal incidence, hold well below the gap and above the vibrations, and the polarisability is by Clausius and Mossotti's relation.", "The listed frequencies are harmonic, at Γ and transverse, with each degenerate set given once. Stability away from Γ wasn't calculated.", "The static permittivity is for a cell that keeps its shape, so it leaves out any part from a piezoelectric strain.", "The remaining notes are on the crystal's structure and ground state.", "In an intermetallic compound, boride, carbide or silicide of a transition metal, the gap in r²SCAN can be too wide as well as too narrow."], "caution": "Some of these results are doubtful; see the notes after them.", "values": {"static_permittivity": 53.5, "electronic_permittivity": 27.4, "ionic_permittivity": 26.0, "refractive_index": 5.24, "principal_refractive_indices": [5.238, 5.238, 5.238], "birefringence": 0.0, "reflectance_below_the_gap": 0.462, "electronic_polarisability_Å3_per_formula_unit": 14.4, "static_permittivity_tensor": [[53.5, 0, 0], [0, 53.5, 0], [0, 0, 53.5]], "electronic_permittivity_tensor": [[27.4, 0, 0], [0, 27.4, 0], [0, 0, 27.4]], "born_charges_e": [{"site": "Mg", "mean": 2.35}, {"site": "Nb", "mean": 3.99}, {"site": "Ru", "mean": -7.84}, {"site": "In", "mean": 1.5}], "infrared_active_frequencies_cm-1": [168, 172, 313], "permittivity_that_each_adds": [24.6, 1.22, 0.24], "other_optical_frequencies_cm-1": [], "highest_polar_longitudinal_frequency_cm-1": 315}, "structure": {"cell": {"a": 6.46}, "sites": [["Mg", "4a", 0, 0, 0], ["Nb", "4c", 0.25, 0.25, 0.25], ["Ru", "4b", 0.5, 0.5, 0.5], ["In", "4d", 0.75, 0.75, 0.75]], "relaxed_in": "r²SCAN", "starting_structure": "a calculated one from the Open Quantum Materials Database"}, "ground_state": {"method": "r²SCAN", "program": "dft", "energy_above_hull_meV_per_atom": 70, "magnetic_order": "none"}, "notes_on_the_results": {"notes": ["The k-mesh may be coarse for the vibrations. It wasn't refined further, since a small error in their forces would change the static permittivity by under 4%.", "The least direct gap is only 1.21 eV in r²SCAN, whose gaps are usually too narrow, so the electronic permittivity and the figures that grow with it may be too large. In our tests r²SCAN's ε∞ was 7% above measurement in GaAs, but 29% in Cu₂O, whose band edge has d states.", "Of the 26.0 that the ions add to the mean permittivity, 24.6 comes from the vibration at 168 cm⁻¹ (kinetic energy 54% Ru and 36% Nb). The polar vibrations' mean frequency, weighted by what each adds and taken over inverse squares, is 168 cm⁻¹.", "The lowest optical vibration's kinetic energy is 54% Ru and 36% Nb, and the highest one's 83% Mg and 11% Nb."]}, "run_times": {"this_property": ["r²SCAN DFPT Γ-point phonons, permittivity and Born charges with their ground state (4 atoms, 7×7×7 k-mesh, further k-points of its own for the field's response): 35 s on 4 vCPUs (Intel Xeon)."]}}